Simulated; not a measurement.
{"material": "amorphous SiO₂/largely crystalline HfO₂ with an oxide layer of 75% Li and 25% Th", "family": "dipole layers between amorphous silica and largely crystalline hafnia", "design": {"dopant": "Th", "codopant": "Li", "share": 75}, "added_cations_1e14_per_cm2": {"Li": 5.44, "Th": 1.81}, "method": "Learned potentials made this structure. NEP89 quenched the two films, and PET-MAD relaxed them, and then, with every mass set to 25 u, melted the middle of the stack at 5000 K, held it at 3200 K for 4.5 ps, cooled it to 1400 K in 9 ps and then to 100 K, and relaxed it. r²SCAN at 500 eV (PAW, Γ point, dipole correction) then relaxed it for up to 12 steps, towards 0.12 eV/Å. Atoms tagged 0 stayed where the potentials put them, and those tagged 2 moved as one body. The undoped stacks' and crystalline oxides' values were calculated beforehand in the DFT code, with the same PAW files. A threshold shift is the vacuum step of a blank, which is the same stack with a layer of HfO₂, less this stack's.", "check_against_measurements": "This method missed its check: for six elements, differences between mean shifts were 0.32 V off, where 0.25 was allowed and predicting no change gives 0.44. That supports a large change's direction, and not its size. The other quantities are unchecked. No measured shift was compared for Li. No measured shift was compared for Th.", "limits": "There is no silicon channel, gate metal or fixed charge, and the layer was put at the interface by hand. The potentials have no explicit long-range electrostatics. PET-MAD's energies favour large dipoles more than r²SCAN's do, so it probably exaggerates differences between layers. The slab's free faces can set its gap. The melt's height is fixed by an assumed volume for each oxide, which the added thickness mostly repeats.", "note": "This is one small glass. Its step scatters from glass to glass by 0.6 to 1.2 V, depending on the layer, so only the mean of many is a prediction. A state's shares are as the DFT code divides it among the atoms, and another division would give other shares.", "zero_of_the_shifts": "The blank only adds HfO₂ to HfO₂, which should shift nothing, yet its vacuum step lies 0.26 ± 0.05 V from that of the stack with no layer, for an unknown cause. So the zero of these shifts is unsure by about that much, and those from the blank were mostly more negative than the measured ones.", "threshold_shift_of_all_cells_V": {"mean": -0.895, "standard_error": 0.072, "cells": 128, "mean_from_the_stack_with_no_layer": -0.631}, "r2SCAN": {"vacuum_step_hafnia_less_silica_eV": -0.929, "slab_gap_eV": 4.263, "highest_filled_state_shares": {"O": 0.95, "Si": 0.0, "Hf": 0.05, "Li": 0.0, "Th": 0.0}, "lowest_empty_state_shares": {"O": 0.47, "Si": 0.01, "Hf": 0.5, "Li": 0.01, "Th": 0.01}, "threshold_shift_V": -0.912, "largest_force_left_eV_per_angstrom": 0.106, "dopants": {"Li": {"effective_coordination_number": 3.32, "oxygen_bond_angstrom": 1.939, "share_of_its_oxygens_on_Si": 0.52, "share_of_its_oxygens_on_Hf": 0.76}, "Th": {"effective_coordination_number": 5.72, "oxygen_bond_angstrom": 2.333, "share_of_its_oxygens_on_Si": 0.58, "share_of_its_oxygens_on_Hf": 0.67}}, "Si_O_Si_bridges": 38, "oxygens_on_one_Si": 20, "O_O_bonds": 0}, "structure_from_the_learned_potentials": {"cell_angstrom": [10.5, 10.5, 28.0], "elements": "O Si O Si O O Si Si O Si O Si O O O O Si O O O O Si Si O O O Si O O O O O Si O O O O Si O O O O Si O O Si Si Si O O O Si O O Si O O O O O O Si Si O O O O O Si Si Si Si O Hf O O Hf O O O Hf Hf O O O Hf O Hf O Hf O O Hf O O O O Hf O O O O O Hf Hf O O Hf Hf O O Hf Hf O Hf O O Hf O O O O O O O O Hf O Hf O Hf O O O O O O Hf O O O Hf Hf Hf Li Li Li O Th O Li Li O O Li O O O Th", "tags": "001110000111110001010111100110010101011101101011111100110110000000000011112222222112121111212222121111112121222222222121111222211122121211112111111111111111111", "positions_angstrom": [[10.264, 2.8, 5.35], [2.263, 7.018, 6.894], [1.434, 8.269, 10.448], [7.361, 1.846, 11.534], [5.656, 9.25, 10.55], [3.798, 2.827, 8.139], [10.419, 5.594, 7.389], [8.931, 3.667, 5.858], [3.517, 6.931, 5.891], [5.15, 8.084, 11.507], [4.627, 1.173, 10.03], [3.572, 2.324, 9.647], [8.606, 6.78, 14.81], [2.072, 9.266, 13.205], [2.628, 7.058, 8.474], [5.298, 7.05, 7.715], [6.586, 6.3, 8.307], [8.91, 4.989, 12.743], [7.691, 7.498, 8.372], [8.846, 6.38, 10.454], [1.378, 5.684, 6.711], [7.936, 0.376, 17.603], [3.358, 8.679, 13.961], [9.729, 2.36, 9.907], [0.463, 0.278, 10.885], [4.754, 1.205, 6.197], [3.985, 2.627, 6.534], [7.243, 0.81, 10.246], [10.254, 2.016, 14.604], [5.816, 10.239, 8.168], [1.142, 0.468, 5.98], [10.427, 7.052, 12.932], [9.658, 3.0, 8.42], [1.05, 3.134, 11.591], [2.437, 2.69, 5.986], [4.664, 8.808, 12.927], [10.167, 6.987, 8.166], [9.596, 5.949, 13.849], [3.587, 3.541, 10.751], [6.412, 0.629, 16.98], [7.506, 3.908, 5.072], [1.866, 5.63, 10.72], [5.858, 0.134, 9.74], [3.308, 9.922, 7.29], [0.267, 5.052, 14.519], [5.055, 7.336, 6.127], [0.514, 9.495, 9.851], [9.027, 7.434, 9.258], [6.28, 5.708, 9.751], [9.429, 10.125, 13.535], [9.508, 8.896, 9.783], [2.35, 4.244, 11.564], [1.452, 8.335, 6.386], [1.031, 9.946, 8.386], [2.482, 7.064, 10.088], [2.071, 1.759, 9.728], [5.306, 8.948, 5.904], [3.876, 7.316, 10.854], [3.682, 1.406, 17.41], [5.923, 6.235, 5.262], [10.247, 4.506, 8.572], [1.723, 9.815, 6.964], [6.281, 4.722, 5.833], [6.855, 5.044, 7.322], [4.933, 3.802, 5.905], [8.547, 2.899, 7.241], [9.44, 5.187, 6.168], [0.447, 2.175, 7.834], [0.943, 2.064, 6.265], [4.836, 10.209, 6.862], [0.678, 1.872, 10.536], [9.078, 1.158, 13.893], [9.074, 1.499, 17.495], [0.269, 9.078, 17.511], [0.565, 6.462, 22.865], [0.56, 8.904, 22.926], [9.314, 2.516, 22.503], [2.31, 6.512, 20.906], [4.06, 6.461, 22.863], [2.312, 1.264, 20.922], [2.311, 7.758, 22.495], [0.278, 8.782, 13.783], [7.343, 0.301, 19.158], [9.311, 9.236, 21.113], [4.25, 4.945, 15.651], [5.814, 2.516, 22.504], [2.1, 3.285, 15.839], [5.48, 1.301, 18.695], [6.078, 4.688, 13.038], [4.077, 3.043, 16.284], [5.808, 6.516, 20.905], [1.94, 5.909, 16.844], [0.564, 5.099, 21.388], [2.312, 3.982, 21.106], [7.562, 8.904, 22.928], [0.562, 3.661, 22.922], [4.073, 0.04, 19.347], [9.311, 7.76, 22.496], [8.596, 9.475, 17.111], [1.859, 8.257, 18.33], [4.71, 2.063, 14.772], [4.116, 5.58, 19.043], [5.441, 3.258, 17.935], [9.451, 5.397, 18.459], [4.062, 10.351, 21.404], [9.515, 7.185, 17.673], [9.314, 6.512, 20.909], [0.225, 2.496, 16.594], [7.563, 10.352, 21.406], [5.813, 3.987, 21.109], [7.563, 1.219, 22.881], [2.312, 2.514, 22.504], [0.562, 10.351, 21.405], [9.316, 3.982, 21.104], [7.565, 5.098, 21.385], [0.565, 1.217, 22.881], [4.06, 8.902, 22.924], [7.73, 7.59, 16.561], [4.063, 1.216, 22.88], [1.18, 0.365, 16.891], [7.807, 1.113, 14.853], [6.763, 5.667, 16.327], [1.087, 2.489, 18.468], [5.813, 9.24, 21.116], [7.565, 3.661, 22.919], [5.812, 1.268, 20.922], [5.811, 7.758, 22.495], [0.714, 5.288, 19.301], [2.215, 5.278, 15.017], [9.723, 4.129, 17.05], [4.061, 5.098, 21.387], [2.311, 9.237, 21.113], [7.599, 4.969, 19.198], [9.313, 1.263, 20.923], [0.471, 10.343, 19.278], [7.56, 6.464, 22.859], [3.824, 9.672, 15.129], [2.129, 0.878, 18.73], [0.554, 8.491, 15.642], [6.47, 7.36, 18.119], [4.061, 3.659, 22.92], [7.26, 5.242, 11.416], [2.289, 6.39, 18.679], [5.953, 5.365, 18.147], [10.176, 3.458, 13.173], [9.88, 1.652, 19.226], [5.198, 2.991, 13.047], [6.281, 7.088, 12.086], [5.898, 0.133, 14.529], [2.733, 4.588, 13.062], [10.413, 6.03, 11.324], [5.832, 8.012, 19.643], [7.212, 3.326, 10.936], [3.263, 7.093, 14.346], [2.755, 0.359, 15.925], [6.195, 1.369, 12.564], [8.773, 1.852, 12.426], [6.461, 8.388, 15.241], [5.653, 6.289, 14.351]]}, "structure_after_r2SCAN": {"cell_angstrom": [10.5, 10.5, 28.0], "elements": "O Si O Si O O Si Si O Si O Si O O O O Si O O O O Si Si O O O Si O O O O O Si O O O O Si O O O O Si O O Si Si Si O O O Si O O Si O O O O O O Si Si O O O O O Si Si Si Si O Hf O O Hf O O O Hf Hf O O O Hf O Hf O Hf O O Hf O O O O Hf O O O O O Hf Hf O O Hf Hf O O Hf Hf O Hf O O Hf O O O O O O O O Hf O Hf O Hf O O O O O O Hf O O O Hf Hf Hf Li Li Li O Th O Li Li O O Li O O O Th", "tags": "001110000111110001010111100110010101011101101011111100110110000000000011112222222112121111212222121111112121222222222121111222211122121211112111111111111111111", "positions_angstrom": [[10.264, 2.8, 5.35], [2.263, 7.018, 6.894], [1.412, 8.272, 10.444], [7.323, 1.881, 11.511], [5.628, 9.264, 10.534], [3.798, 2.827, 8.139], [10.419, 5.594, 7.389], [8.931, 3.667, 5.858], [3.517, 6.931, 5.891], [5.099, 8.112, 11.491], [4.613, 1.184, 10.027], [3.558, 2.335, 9.648], [8.449, 6.783, 14.768], [1.96, 9.334, 13.182], [2.628, 7.058, 8.474], [5.298, 7.05, 7.715], [6.586, 6.3, 8.307], [8.872, 4.997, 12.72], [7.691, 7.498, 8.372], [8.833, 6.389, 10.452], [1.378, 5.684, 6.711], [7.808, 0.494, 17.563], [3.259, 8.751, 13.92], [9.717, 2.352, 9.899], [0.447, 0.282, 10.882], [4.754, 1.205, 6.197], [3.985, 2.627, 6.534], [7.227, 0.82, 10.242], [10.194, 2.052, 14.57], [5.816, 10.239, 8.168], [1.142, 0.468, 5.98], [10.354, 7.068, 12.95], [9.658, 3.0, 8.42], [1.028, 3.146, 11.578], [2.437, 2.69, 5.986], [4.563, 8.852, 12.88], [10.167, 6.987, 8.166], [9.498, 5.971, 13.854], [3.559, 3.558, 10.746], [6.282, 0.732, 16.94], [7.506, 3.908, 5.072], [1.827, 5.635, 10.697], [5.843, 0.15, 9.734], [3.308, 9.922, 7.29], [0.163, 5.08, 14.547], [5.055, 7.336, 6.127], [0.5, 9.502, 9.845], [9.027, 7.438, 9.256], [6.255, 5.72, 9.745], [9.307, 10.161, 13.507], [9.496, 8.907, 9.768], [2.315, 4.26, 11.55], [1.452, 8.335, 6.386], [1.031, 9.946, 8.386], [2.448, 7.064, 10.08], [2.064, 1.754, 9.734], [5.306, 8.948, 5.904], [3.844, 7.319, 10.844], [3.563, 1.505, 17.361], [5.923, 6.235, 5.262], [10.247, 4.506, 8.572], [1.723, 9.815, 6.964], [6.281, 4.722, 5.833], [6.855, 5.044, 7.322], [4.933, 3.802, 5.905], [8.547, 2.899, 7.241], [9.44, 5.187, 6.168], [0.447, 2.175, 7.834], [0.943, 2.064, 6.265], [4.836, 10.209, 6.862], [0.667, 1.875, 10.533], [9.0, 1.203, 13.88], [8.966, 1.594, 17.445], [0.12, 9.2, 17.483], [0.424, 6.634, 22.829], [0.419, 9.075, 22.891], [9.174, 2.687, 22.468], [2.17, 6.683, 20.871], [3.92, 6.632, 22.828], [2.171, 1.435, 20.887], [2.17, 7.929, 22.46], [0.168, 8.829, 13.744], [7.217, 0.45, 19.122], [9.17, 9.408, 21.078], [4.148, 5.023, 15.593], [5.673, 2.687, 22.468], [2.002, 3.381, 15.811], [5.355, 1.429, 18.656], [6.053, 4.72, 13.031], [3.976, 3.124, 16.23], [5.668, 6.687, 20.87], [1.872, 6.024, 16.807], [0.423, 5.27, 21.353], [2.171, 4.153, 21.071], [7.422, 9.075, 22.893], [0.422, 3.832, 22.887], [3.95, 0.172, 19.316], [9.171, 7.931, 22.461], [8.444, 9.571, 17.1], [1.711, 8.389, 18.292], [4.632, 2.137, 14.735], [3.972, 5.726, 19.031], [5.302, 3.38, 17.91], [9.319, 5.493, 18.421], [3.921, 10.522, 21.369], [9.391, 7.276, 17.622], [9.174, 6.683, 20.874], [0.123, 2.602, 16.555], [7.422, 10.523, 21.371], [5.673, 4.158, 21.074], [7.423, 1.39, 22.846], [2.172, 2.685, 22.469], [0.421, 10.522, 21.37], [9.175, 4.153, 21.069], [7.425, 5.269, 21.35], [0.425, 1.388, 22.845], [3.919, 9.074, 22.889], [7.609, 7.681, 16.539], [3.923, 1.388, 22.844], [1.069, 0.465, 16.85], [7.736, 1.187, 14.85], [6.637, 5.769, 16.343], [0.977, 2.6, 18.424], [5.672, 9.412, 21.081], [7.425, 3.832, 22.884], [5.672, 1.439, 20.887], [5.671, 7.93, 22.46], [0.576, 5.425, 19.263], [2.113, 5.357, 14.99], [9.593, 4.218, 17.031], [3.921, 5.269, 21.352], [2.17, 9.408, 21.078], [7.464, 5.103, 19.176], [9.172, 1.434, 20.888], [0.321, 10.478, 19.239], [7.42, 6.635, 22.824], [3.727, 9.749, 15.083], [2.004, 0.979, 18.683], [0.399, 8.598, 15.611], [6.329, 7.491, 18.089], [3.921, 3.83, 22.885], [7.223, 5.261, 11.414], [2.145, 6.527, 18.647], [5.815, 5.491, 18.148], [10.119, 3.479, 13.158], [9.758, 1.753, 19.175], [5.175, 3.032, 13.059], [6.23, 7.128, 12.082], [5.813, 0.207, 14.516], [2.672, 4.642, 13.044], [10.37, 6.003, 11.359], [5.67, 8.188, 19.592], [7.188, 3.354, 10.892], [3.153, 7.172, 14.31], [2.646, 0.439, 15.884], [6.147, 1.418, 12.534], [8.722, 1.901, 12.412], [6.358, 8.456, 15.191], [5.57, 6.338, 14.322]]}, "run_times": ["melt and quench of 2 cells with the learned potential PET-MAD, 64 runs (159 atoms): 2,558 to 6,768 s each on 4 vCPUs (AMD EPYC, Intel Xeon).", "r²SCAN relaxation, 128 runs (159 atoms): 116 to 1,027 s each on 16 vCPUs (AMD EPYC, Intel Xeon).", "HSE06 single point, 4 runs (159 atoms): 545 to 753 s each on 16 vCPUs (Intel Xeon)."]}